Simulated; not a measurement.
{"formula": "RbCuO", "space_group": "I4/mmm", "property": "electronic permittivity and Born charges", "method": {"name": "HSE06 perturbation theory, with the ions held, on the structure from r²SCAN", "program": "dft", "known_error": "In our tests of HSE06 on 19 crystals without moments, the electronic permittivity was typically 2% from the measured one, and at worst 35% too low."}, "notes": ["The indices and the reflectance, at normal incidence, hold well below the gap and above the vibrations, and the polarisability is by Clausius and Mossotti's relation. A single permittivity is a mean over directions, and the single index and the reflectance follow from the mean electronic permittivity. The principal indices are listed lowest first, and the birefringence is their spread.", "Tensors have x along a and y in the plane of a and b, and a Born tensor is that of the atom at its site's listed position, with a row for each direction of the field.", "The structure's stability wasn't tested in HSE06.", "The remaining notes are on the crystal's structure and ground state.", "r²SCAN puts Cu's and Ag's filled d levels too high, so such a compound's gap is typically 0.8 to 1.5 eV too narrow, and can close."], "caution": "Some of these results are doubtful; see the notes after them.", "values": {"electronic_permittivity": 3.2, "refractive_index": 1.79, "principal_refractive_indices": [1.703, 1.831, 1.831], "birefringence": 0.128, "reflectance_below_the_gap": 0.08, "electronic_polarisability_Å3_per_formula_unit": 6.61, "electronic_permittivity_tensor": [[3.35, 0, 0], [0, 3.35, 0], [0, 0, 2.9]], "born_charges_e": [{"site": "Rb", "mean": 1.25, "tensor": [[1.03, 0, 0], [0, 1.36, 0], [0, 0, 1.37]]}, {"site": "Cu", "mean": 0.24, "tensor": [[0.56, -0.85, 0], [-0.85, 0.56, 0], [0, 0, -0.39]]}, {"site": "O", "mean": -1.5, "tensor": [[-1.85, 0, 0], [0, -1.67, 0], [0, 0, -0.98]]}]}, "structure": {"cell": {"a": 9.477, "c": 5.822}, "sites": [["Rb", "8i", 0.3047, 0, 0], ["Cu", "8h", 0.3645, 0.3645, 0], ["O", "8j", 0.2286, 0.5, 0]], "relaxed_in": "r²SCAN", "starting_structure": "a calculated one from the Materials Project"}, "ground_state": {"method": "r²SCAN", "program": "dft", "energy_above_hull_meV_per_atom": 0, "magnetic_order": "none"}, "notes_on_the_results": {"notes": ["Where the gap without exact exchange is narrow or closed, as it is here, HSE06's electronic permittivity can be far off.", "The remaining notes are on the crystal's structure and ground state.", "The crystal's relaxation began in space group I-4m2 with 12 atoms in the primitive cell, and ended within 0.03 Å of the higher symmetry of space group I4/mmm."]}, "run_times": {"this_property": ["HSE06 single point (12 atoms, 3×3×3 k-mesh): 20 s on 16 vCPUs (Intel Xeon).", "HSE06 DFPT permittivity and Born charges with their ground state (12 atoms, 3×3×3 k-mesh, further k-points of its own for the field's response): 85 s on 16 vCPUs (Intel Xeon).", "Together these used 28 vCPU-minutes."]}}